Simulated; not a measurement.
{"material": "amorphous In₃₇Sn₃₂Ga₃₁ oxide", "family": "amorphous oxide semiconductors", "design": {"base": "In", "second": "Sn", "second_percent": 32, "third": "Ga", "third_percent": 31, "fourth": null, "fourth_percent": 0}, "nominal_atomic_percent": {"Ga": 11.65, "In": 13.91, "O": 62.41, "Sn": 12.03}, "method": "One cell of this glass, which learned potentials quenched from the melt and DFT then relaxed. One cell's values scatter about the glass's. Springs kept the hot anions from pairing. So fast a quench leaves more disorder than a real glass has, and the composition may really crystallise or unmix. VASP then calculated the cells in r²SCAN+rVV10 at one k-point, without spin. A cell counts as relaxed if no force is over 0.15 eV/Å. A learned potential proposes how the ions follow a strain or a field, and directions in which it slides are pinned. That can leave one cell's modulus a fifth too high. The moduli are Voigt's averages, an upper bound. Neighbours are counted within 1.32 times the cation's usual distance to its three nearest anions, and their means are over the cations. The mean bond length averages each kind of bond's median. The formation energy is from the elements' crystals and molecules, whose runs had their own cutoff and k-meshes, with no correction. The electrons' responses are plain r²SCAN's. The spectrum is of independent electrons on a finer mesh, with the empty bands raised by HSE06's shift. Tauc's line is fitted where α is 30,000 to 200,000 per cm, and no gap is given where it ends well below the cells' lowest transitions. The index is at 633 nm, from ε∞ in a finite field, with that spectrum's dispersion.", "check_against_measurements": {"summary": "Against measurements on dense films and bulk glasses of oxides and oxynitrides, this method's mean error, and its root-mean-square error in a change, were: density 1% low and 5% (45 cases); Young's modulus 18% low and 21% (29 cases); index 1% high and 3% (34 cases); dielectric constant κ 3% low and 37% (76 cases); Tauc gap 13% low and 23% (31 cases, and 1 with no value). Over amorphous materials of all sorts, they were 1% high and 2% for 50 bond lengths, and 1% high and 13% for 53 coordination numbers. No formation energy or thermal conductivity was compared.", "properties": {"density": {"bar": "met", "least_change_taken_as_resolved": "12%"}, "Young's modulus": {"bar": "missed, with an error in a change of 21% (23% among films), against a bar of 11% and 64% for predicting no change", "least_change_taken_as_resolved": "26%"}, "refractive index": {"bar": "missed, with an error in a change of 4.1% among films, against a bar of 3.5% and 19% for predicting no change", "least_change_taken_as_resolved": "7%"}, "dielectric constant κ": {"bar": "missed, with an error in a change of 37% (45% among films), against a bar of 15% and 90% for predicting no change", "least_change_taken_as_resolved": "57%"}, "mean bond length": {"bar": "missed, with an error in a change of 2.7% among films, against a bar of 2% and 22% for predicting no change", "least_change_taken_as_resolved": "4%"}, "mean coordination number": {"bar": "missed, with an error in a change of 13% (15% among films), against a bar of 10% and 69% for predicting no change", "least_change_taken_as_resolved": "17%"}}}, "atoms_in_the_cell": {"Ga": 12, "In": 14, "O": 63, "Sn": 12}, "density_g_per_cm3": 6.125, "youngs_modulus_gpa": 119.947, "mean_coordination": 5.289, "mean_bond_length_angstrom": 2.056, "formation_energy_ev_per_atom": -1.83, "bulk_modulus_gpa": 118.265, "shear_modulus_gpa": 45.06, "failures": [], "structure_from_the_learned_potential": {"cubic_cell_side_angstrom": 10.983, "positions_angstrom": {"Ga": [[0.503, 4.553, 6.849], [3.618, 5.751, 1.244], [2.72, 0.987, 3.632], [1.175, 8.634, 10.574], [8.118, 2.124, 3.232], [3.593, 10.947, 0.195], [4.989, 2.723, 9.656], [8.474, 0.032, 6.024], [6.39, 5.115, 0.647], [8.334, 7.51, 0.055], [2.745, 2.416, 6.461], [6.628, 8.408, 7.012]], "In": [[1.251, 7.337, 3.078], [9.509, 8.656, 8.288], [8.376, 3.016, 10.97], [10.76, 2.141, 4.599], [6.855, 0.167, 8.884], [0.597, 9.848, 5.519], [1.394, 3.462, 1.836], [6.44, 2.438, 6.319], [4.441, 4.938, 6.945], [7.857, 5.57, 7.904], [4.15, 10.522, 6.808], [1.856, 7.418, 6.74], [4.826, 3.746, 3.757], [5.079, 7.888, 9.644]], "O": [[10.271, 10.848, 6.719], [0.605, 5.354, 2.737], [2.478, 7.981, 4.817], [5.342, 9.593, 8.312], [5.249, 8.685, 5.719], [3.26, 6.573, 7.925], [8.523, 1.616, 1.483], [0.03, 0.191, 0.17], [9.007, 0.99, 4.451], [10.646, 8.294, 4.195], [2.46, 4.546, 0.439], [3.851, 6.553, 10.595], [4.687, 5.636, 4.903], [6.62, 6.793, 10.867], [9.161, 3.911, 9.195], [10.476, 3.984, 0.65], [3.205, 6.848, 2.594], [5.727, 1.744, 8.282], [1.11, 6.807, 10.164], [1.064, 8.711, 1.419], [4.433, 2.965, 5.801], [2.158, 9.626, 7.022], [0.615, 1.738, 2.655], [1.4, 10.418, 3.781], [7.893, 4.499, 1.495], [1.746, 1.58, 5.176], [8.207, 7.397, 6.603], [6.432, 0.158, 2.676], [7.021, 10.693, 10.949], [6.407, 3.701, 10.432], [9.613, 5.171, 6.785], [9.675, 10.121, 2.189], [4.348, 1.508, 10.795], [2.991, 1.044, 7.717], [8.883, 6.552, 3.715], [2.344, 4.157, 6.764], [7.853, 9.493, 4.729], [5.328, 8.735, 3.118], [8.933, 9.091, 10.322], [5.102, 4.952, 1.94], [9.45, 3.506, 3.578], [6.625, 2.75, 4.12], [0.763, 5.937, 5.572], [10.842, 8.079, 6.764], [2.468, 10.019, 10.035], [0.302, 9.322, 9.097], [0.774, 4.729, 8.772], [4.632, 9.314, 0.26], [4.035, 0.075, 4.705], [3.128, 2.806, 3.028], [6.462, 4.392, 7.035], [6.376, 0.288, 6.019], [9.712, 6.55, 0.858], [9.074, 6.675, 9.293], [7.88, 9.797, 7.587], [2.739, 0.2, 1.806], [4.009, 4.106, 8.921], [7.652, 8.34, 1.717], [6.137, 6.979, 8.099], [10.807, 2.865, 6.556], [0.546, 1.631, 8.917], [8.25, 1.635, 7.09], [8.696, 1.209, 9.695]], "Sn": [[10.469, 5.442, 10.171], [9.835, 6.715, 5.562], [0.719, 10.718, 1.948], [1.412, 10.919, 8.54], [9.81, 2.173, 8.17], [5.892, 10.296, 4.368], [9.608, 5.095, 2.355], [8.877, 8.64, 3.255], [2.572, 5.385, 9.496], [9.045, 10.911, 0.345], [6.149, 9.648, 1.426], [4.299, 7.44, 4.225]]}}, "structure_relaxed_by_dft": {"cubic_cell_side_angstrom": 10.975, "positions_angstrom": {"Ga": [[0.502, 4.562, 6.827], [3.592, 5.721, 1.26], [2.732, 0.981, 3.642], [1.174, 8.632, 10.58], [8.104, 2.099, 3.222], [3.599, 10.942, 0.2], [4.995, 2.721, 9.636], [8.464, 0.025, 6.026], [6.373, 5.132, 0.641], [8.331, 7.516, 0.054], [2.743, 2.436, 6.469], [6.612, 8.386, 7.004]], "In": [[1.238, 7.319, 3.091], [9.51, 8.659, 8.277], [8.364, 3.022, 10.95], [10.751, 2.126, 4.594], [6.848, 0.147, 8.889], [0.614, 9.846, 5.526], [1.374, 3.444, 1.838], [6.44, 2.434, 6.31], [4.46, 4.964, 6.944], [7.853, 5.554, 7.91], [4.151, 10.541, 6.827], [1.861, 7.409, 6.741], [4.816, 3.736, 3.754], [5.044, 7.866, 9.617]], "O": [[10.27, 10.838, 6.733], [0.601, 5.34, 2.731], [2.472, 7.995, 4.821], [5.334, 9.57, 8.31], [5.238, 8.679, 5.71], [3.265, 6.59, 7.948], [8.524, 1.618, 1.467], [0.055, 0.147, 0.15], [9.007, 0.966, 4.442], [10.636, 8.309, 4.195], [2.444, 4.511, 0.435], [3.854, 6.52, 10.599], [4.698, 5.648, 4.901], [6.606, 6.814, 10.85], [9.15, 3.923, 9.173], [10.46, 3.978, 0.636], [3.197, 6.85, 2.6], [5.72, 1.715, 8.264], [1.112, 6.794, 10.187], [1.067, 8.7, 1.44], [4.434, 2.969, 5.793], [2.17, 9.625, 7.024], [0.569, 1.73, 2.631], [1.397, 10.426, 3.788], [7.881, 4.504, 1.486], [1.742, 1.583, 5.183], [8.188, 7.38, 6.583], [6.43, 0.17, 2.682], [7.021, 10.69, 10.951], [6.407, 3.723, 10.399], [9.61, 5.176, 6.78], [9.669, 10.116, 2.183], [4.379, 1.514, 10.813], [2.984, 1.063, 7.736], [8.88, 6.548, 3.701], [2.351, 4.193, 6.748], [7.842, 9.481, 4.72], [5.316, 8.732, 3.105], [8.94, 9.099, 10.307], [5.097, 4.936, 1.953], [9.438, 3.495, 3.581], [6.615, 2.738, 4.113], [0.765, 5.946, 5.533], [10.835, 8.062, 6.761], [2.478, 10.01, 10.025], [0.318, 9.296, 9.078], [0.77, 4.74, 8.757], [4.631, 9.303, 0.249], [4.039, 0.078, 4.713], [3.111, 2.803, 3.025], [6.466, 4.373, 7.042], [6.38, 0.285, 6.017], [9.704, 6.548, 0.869], [9.073, 6.683, 9.286], [7.875, 9.784, 7.58], [2.744, 0.202, 1.811], [3.994, 4.09, 8.896], [7.646, 8.339, 1.716], [6.107, 6.938, 8.08], [10.802, 2.865, 6.545], [0.547, 1.641, 8.918], [8.255, 1.646, 7.069], [8.7, 1.209, 9.679]], "Sn": [[10.466, 5.45, 10.169], [9.823, 6.717, 5.551], [0.726, 10.709, 1.95], [1.407, 10.914, 8.543], [9.805, 2.185, 8.162], [5.886, 10.285, 4.368], [9.594, 5.083, 2.356], [8.873, 8.637, 3.249], [2.568, 5.367, 9.493], [9.054, 10.908, 0.34], [6.14, 9.644, 1.425], [4.288, 7.446, 4.222]]}}, "run_times": ["melt and quench on the learned potential PET-MAD-S 1.6 (with VASP's single points, to correct its pressure), 6 runs (101 to 104 atoms): 3,207 to 5,154 s each on 16 vCPUs (AMD EPYC, Intel Xeon).", "r²SCAN+rVV10 relaxation in VASP, 6 runs (101 to 104 atoms): 2,075 to 8,578 s each on 16 vCPUs (AMD EPYC, Intel Xeon).", "r²SCAN response to a field in VASP, 4 runs (101 atoms): 1,590 to 5,635 s each on 16 vCPUs (AMD EPYC).", "r²SCAN+rVV10 force constants in VASP, 4 runs (101 atoms): 1,090 to 3,142 s each on 16 vCPUs (AMD EPYC).", "r²SCAN+rVV10 elastic constants in VASP, 6 runs (101 to 104 atoms): 1,763 to 3,542 s each on 16 vCPUs (AMD EPYC).", "HSE06 levels in VASP, 4 runs (101 atoms): 236 to 687 s each on 16 vCPUs (AMD EPYC).", "r²SCAN optical spectrum in VASP, 4 runs (101 atoms): 1,178 to 2,425 s each on 16 vCPUs (AMD EPYC, Intel Xeon)."]}